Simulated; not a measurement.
{"material": "P6₃/mmc Ti₂InN(0001) on I4/mcm V₅Si₃(101)", "family": "joints between two conductors", "design": {"substrate": "V5Si3", "film": "Ti2InN", "fit": 1}, "method": "One abrupt interface between two stoichiometric slabs in vacuum, at 0 K, with the film strained to the substrate. Indices are on the axes of each space group's standard setting. Each crystal was relaxed beforehand in r²SCAN+rVV10 in VASP. The learned potential PET-MAD ranked its faces and endings, and with D3 chose the arrangement, and but for magnetic metals and some other magnets set the film's thinning and inner displacements and each slab's far face, which DFT holds as they are. r²SCAN+rVV10 in our DFT code (PAW, 480 eV, dipole correction) relaxed up to 6 Å on each side of the interface, and the same atoms of each slab alone, for up to three pairs of endings. The values are those of the pair with the highest work of separation less the cost of its two cuts, which is the potential's less what the bare slabs gain in DFT.", "check_against_measurements": {"summary": "The works were compared with published values for 30 pairs. The 6 pairs of solid elements, whose values rest on estimated surface energies, were 0.27 J/m² off (root mean square), but the 24 of a metal on a carbide, nitride or boride, mostly measured as liquid drops and then raised by 28% (the median by which the solid metals' calculated surface energies exceed their liquids' measured surface tensions), were 1.3 J/m² too high on average, and their differences hardly beat predicting none (1.15 against 1.26 J/m²). The work functions of 41 faces, nearly all of elements, were 0.31 eV off, and 0.11 eV too low on average. Works between other compounds, and the distance, are unchecked. About a fifth of the library was added after this comparison: most of its magnets, ordered alloys and semimetals, every crystal of over 24 atoms, and those with Pr, Nd or a noble gas.", "properties": {"work of separation": {"bar": "missed, with an error in a change of 1.18 J/m², against a bar of 0.45 and 1.44 for predicting no change", "least_change_taken_as_resolved": "1.45 J/m²"}, "contact potential": {"bar": "missed, with an error in a change of 0.41 eV, against a bar of 0.30 and 0.82 for predicting no change", "least_change_taken_as_resolved": "0.45 eV"}}}, "warnings": ["Nothing tests how far the two crystals would react in time, or whether this interface could be grown. Other faces, endings or oxygen contents can give very different values."], "substrate": {"formula": "V5Si3", "space_group": "I4/mcm", "lattice_lengths_A": [9.34, 9.34, 4.69], "face": "(101)", "cells_in_the_ending": 1, "outer_planes_before_relaxing": "V, VSi at 0.5 Å, V₂Si at 0.8 Å, Si at 1.1 Å", "on_the_relaxed_bare_face": "each element's outermost atom lies at a depth of 0.0 Å for V and 0.1 Å for Si", "bare_work_function_eV": 4.35}, "film": {"formula": "Ti2InN", "space_group": "P6_3/mmc", "lattice_lengths_A": [3.065, 3.065, 13.999], "face": "(0001)", "cells_in_the_ending": 1, "outer_planes_before_relaxing": "Ti, N at 1.1 Å, Ti at 2.2 Å", "on_the_relaxed_bare_face": "each element's outermost atom lies at a depth of 0.0 Å for Ti, 1.1 Å for N and 4.6 Å for In", "note": "The lattice lengths are the unstrained crystal's, and the bare levels the strained film's.", "bare_work_function_eV": 4.87}, "fit": "12 cells of Ti₂InN(0001) on 2 of V₅Si₃(101), with [1-210] along [010], in 97.6 Å² and 192 atoms; the film is strained by +1.6% and −1.6% in the plane and +0.1% along its normal", "values": {"work_of_separation_J_per_m2": 4.49, "shortest_distance_across_A": 2.39, "contact_potential_eV": 0.51}, "standard_errors": {"work_of_separation_J_per_m2": 0.05, "contact_potential_eV": 0.01, "shortest_distance_across_A": 0.02}, "definitions": {"work_of_separation_J_per_m2": "The energy to part the interface into two relaxed slabs, with the film still strained.", "shortest_distance_across_A": "The shortest distance between an atom of the substrate and one of the film.", "contact_potential_eV": "The film's work function less the substrate's, on the bare faces that join.", "standard_errors": "Rough allowances for tied endings, a field in a slab, charge in r²SCAN's bands or a semimetal's gap on the k-mesh. They aren't statistical, and leave out the method's own error."}, "search": ["the learned potential PET-MAD, with D3's dispersion, relaxed 96 placings of 6 pairs of endings, and has a work of separation of 5.11 J/m² for this one", "V₅Si₃ ends, before relaxing and in one cell of its face, in V, VSi at 0.5 Å, V₂Si at 0.8 Å, Si at 1.1 Å", "Ti₂InN ends, before relaxing and in one cell of its face, in Ti, N at 1.1 Å, Ti at 2.2 Å"], "other_endings": ["in the same DFT with V₅Si₃ ending in VSi, V₂Si at 0.4 Å, Si at 0.7 Å, V at 1.1 Å, which ranks 0.08 J/m² behind: contact potential +0.54 eV and work of separation 4.58 J/m², with a bare work function of 4.33 eV for V₅Si₃ and Ti–Si nearest across (its joined cell's furthest atom, of Si, moved 0.46 Å)", "in the same DFT with V₅Si₃ ending in V, V at 0.6 Å, VSi at 1.1 Å, V₂Si at 1.4 Å, which ranks 0.35 J/m² behind: contact potential +1.02 eV and work of separation 4.31 J/m², with a bare work function of 3.84 eV for V₅Si₃ and Ti–V nearest across (its joined cell's furthest atom, of V, moved 0.86 Å)", "another pair of endings ties with the first, in this ranking or in the potential's alone, so its values could have come first"], "bonding": "shortest distance across 2.39 Å (Ti–V, the film's atom first); contacts within 1.17 times their covalent radii and 0.7 Å of both atoms' shortest: Ti–V 21.5 per nm² at 2.39–3.34 Å, Ti–Si 14.3 per nm² at 2.46–3.11 Å", "structure": {"cell_A": [[-6.224, 6.964, 0.0], [-7.793, -6.964, 0.0], [0.0, 0.0, 38.4]], "symbols": "V Si V V Si V Si V V Si V V Si V Si V V Si V V Si V Si V V Si V V Si V Si V V Si V V Si V Si V V Si V V Si V Si V V Si V V Si V Si V V Si V V Si V Si V V Si V V Si V Si V V Si V V Si V Si V V Si V V Si V Si V V Si V V Si V Si V In Ti N Ti In Ti N Ti In Ti N Ti In Ti N Ti In Ti N Ti In Ti N Ti In Ti N Ti In Ti N Ti In Ti N Ti In Ti N Ti In Ti N Ti In Ti N Ti In Ti N Ti In Ti N Ti In Ti N Ti In Ti N Ti In Ti N Ti In Ti N Ti In Ti N Ti In Ti N Ti In Ti N Ti In Ti N Ti In Ti N Ti In Ti N Ti", "substrate_atoms": 96, "positions_from_the_learned_potential_A": [[-8.28, -4.0, 6.85], [-4.2, 0.44, 7.05], [-9.23, -1.07, 7.31], [-6.64, 0.53, 7.23], [-10.57, -3.15, 7.05], [-5.05, 2.7, 7.59], [-6.19, 4.93, 7.49], [-2.17, 1.51, 8.01], [-11.8, -1.52, 8.52], [-7.81, -4.91, 9.13], [-9.02, -2.74, 9.15], [-7.38, -0.35, 9.26], [-3.43, 3.17, 9.33], [-4.81, 1.04, 9.51], [-9.86, -0.47, 9.72], [-5.71, 3.94, 10.02], [-2.02, 1.64, 10.73], [-12.7, -0.92, 11.04], [-10.73, -2.38, 11.32], [-8.15, -1.03, 11.41], [-4.26, 2.48, 11.43], [-6.52, 1.37, 11.55], [-8.55, -3.46, 11.76], [-3.72, 0.12, 12.14], [-5.59, 4.08, 12.77], [-1.55, 0.7, 13.18], [-2.8, 2.85, 13.38], [-8.98, -1.73, 13.51], [-5.04, 1.73, 13.51], [-13.37, -0.37, 13.59], [-11.42, -1.85, 13.91], [-8.05, -4.4, 14.19], [-3.59, 0.26, 14.9], [-6.45, 4.65, 15.2], [-4.51, 3.14, 15.45], [-9.75, -2.4, 15.7], [-5.87, 1.03, 15.62], [-8.08, 0.0, 15.72], [-2.28, 2.16, 15.78], [-12.34, -1.31, 16.44], [-7.88, -4.26, 16.83], [-10.28, -0.87, 17.66], [-4.3, 1.31, 17.46], [-10.47, -3.4, 17.8], [-6.64, 0.33, 17.89], [-7.98, -1.77, 17.65], [-5.21, 3.61, 17.83], [-1.78, 1.03, 17.92], [-7.5, 2.96, 6.85], [-11.2, 0.44, 7.05], [-2.22, -1.07, 7.31], [-7.42, -6.43, 7.23], [-3.56, -3.15, 7.05], [-5.83, -4.27, 7.59], [-6.98, -2.04, 7.49], [-9.17, 1.51, 8.01], [-4.79, -1.52, 8.52], [-7.03, 2.05, 9.13], [-8.24, 4.22, 9.15], [-6.59, 6.62, 9.26], [-10.44, 3.17, 9.33], [-11.82, 1.04, 9.51], [-2.85, -0.47, 9.72], [-6.49, -3.02, 10.02], [-9.03, 1.64, 10.73], [-5.7, -0.92, 11.04], [-3.72, -2.38, 11.32], [-7.36, 5.93, 11.41], [-5.05, -4.49, 11.43], [-7.31, -5.6, 11.55], [-7.77, 3.51, 11.76], [-10.73, 0.12, 12.14], [-6.37, -2.88, 12.77], [-8.57, 0.69, 13.18], [-9.79, 2.85, 13.35], [-8.15, 5.24, 13.48], [-12.03, 1.73, 13.51], [-6.38, -0.38, 13.61], [-4.39, -1.83, 13.84], [-7.28, 2.55, 14.2], [-10.6, 0.23, 14.97], [-7.29, -2.29, 15.21], [-5.32, -3.75, 15.44], [-8.91, 4.51, 15.55], [-12.86, 1.01, 15.59], [-1.04, -0.02, 15.71], [-9.33, 2.17, 15.72], [-5.32, -1.27, 16.39], [-7.21, 2.65, 16.91], [-3.1, -0.81, 17.21], [-11.35, 1.53, 17.42], [-9.62, 3.75, 17.66], [-13.48, 0.44, 17.91], [-7.11, 5.28, 17.67], [-5.89, -3.16, 17.92], [-9.01, 1.18, 17.86], [-2.11, 0.27, 31.55], [-3.4, -0.88, 29.09], [-3.79, 0.86, 27.98], [-2.11, 0.28, 26.88], [-3.41, -0.89, 24.52], [-2.15, 0.26, 22.19], [-3.83, 0.84, 21.08], [-3.33, -0.9, 19.8], [-6.01, -3.21, 31.55], [-7.3, -4.36, 29.09], [-7.69, -2.62, 27.98], [-6.01, -3.21, 26.88], [-7.31, -4.37, 24.52], [-6.02, -3.24, 22.11], [-7.68, -2.65, 21.04], [-7.37, -4.41, 19.71], [-3.02, -2.63, 31.55], [-4.31, -3.78, 29.09], [-4.71, -2.04, 27.98], [-3.02, -2.63, 26.88], [-4.32, -3.79, 24.52], [-3.04, -2.65, 22.14], [-4.68, -2.08, 21.01], [-10.53, 3.09, 19.94], [-6.26, 4.91, 31.55], [-7.55, 3.76, 29.09], [-1.72, -1.46, 27.98], [-6.26, 4.92, 26.88], [-7.56, 3.76, 24.52], [-6.28, 4.91, 22.18], [-1.76, -1.51, 21.09], [-7.56, 3.72, 19.85], [-6.92, -6.11, 31.55], [-0.42, -0.3, 29.09], [-8.6, -5.52, 27.98], [-6.92, -6.11, 26.88], [-0.43, -0.31, 24.52], [-6.94, -6.09, 22.16], [-8.62, -5.5, 21.12], [-0.49, -0.31, 20.07], [-10.16, 1.43, 31.55], [-11.45, 0.28, 29.09], [-5.62, -4.94, 27.98], [-10.16, 1.44, 26.88], [-11.46, 0.27, 24.52], [-10.18, 1.42, 22.18], [-5.66, -4.98, 21.04], [-11.47, 0.28, 19.87], [-7.17, 2.01, 31.55], [-8.46, 0.86, 29.09], [-8.85, 2.6, 27.98], [-7.17, 2.02, 26.88], [-8.47, 0.85, 24.52], [-7.14, 2.02, 22.17], [-8.85, 2.58, 21.11], [-8.39, 0.8, 20.13], [-4.19, 2.59, 31.55], [-5.48, 1.44, 29.09], [-5.87, 3.18, 27.98], [-4.19, 2.6, 26.88], [-5.49, 1.43, 24.52], [-4.2, 2.6, 22.2], [-5.86, 3.21, 21.08], [-5.48, 1.49, 19.94], [-11.07, -1.47, 31.55], [-4.57, 4.34, 29.09], [-12.75, -0.88, 27.98], [-11.07, -1.47, 26.88], [-4.58, 4.34, 24.52], [-11.08, -1.44, 22.19], [-12.77, -0.85, 21.1], [-4.53, 4.41, 20.03], [-8.08, -0.89, 31.55], [-9.37, -2.04, 29.09], [-9.77, -0.3, 27.98], [-8.08, -0.89, 26.88], [-9.38, -2.05, 24.52], [-8.05, -0.91, 22.18], [-9.78, -0.3, 21.11], [-9.4, -2.02, 19.99], [-5.1, -0.31, 31.55], [-6.39, -1.46, 29.09], [-6.78, 0.28, 27.98], [-5.1, -0.31, 26.88], [-6.4, -1.47, 24.52], [-5.07, -0.36, 22.14], [-6.71, 0.25, 21.12], [-6.38, -1.48, 19.89], [-8.99, -3.79, 31.55], [-2.49, 2.02, 29.09], [-10.68, -3.2, 27.98], [-8.99, -3.79, 26.88], [-2.5, 2.01, 24.52], [-8.97, -3.78, 22.18], [-10.67, -3.18, 21.17], [-2.54, 2.04, 20.07]], "relaxed_positions_A": [[-8.28, -4.0, 6.85], [-4.2, 0.44, 7.05], [-9.23, -1.07, 7.31], [-6.64, 0.53, 7.23], [-10.57, -3.15, 7.05], [-5.05, 2.7, 7.59], [-6.19, 4.93, 7.49], [-2.17, 1.51, 8.01], [-11.8, -1.52, 8.52], [-7.81, -4.91, 9.13], [-9.02, -2.74, 9.15], [-7.38, -0.35, 9.26], [-3.43, 3.17, 9.33], [-4.81, 1.04, 9.51], [-9.86, -0.47, 9.72], [-5.71, 3.94, 10.02], [-2.02, 1.64, 10.73], [-12.7, -0.92, 11.04], [-10.73, -2.38, 11.32], [-8.15, -1.03, 11.41], [-4.26, 2.48, 11.43], [-6.52, 1.37, 11.55], [-8.55, -3.46, 11.76], [-3.72, 0.12, 12.14], [-5.59, 4.08, 12.77], [-1.54, 0.69, 13.19], [-2.79, 2.84, 13.39], [-8.96, -1.75, 13.51], [-5.04, 1.73, 13.52], [-13.36, -0.38, 13.6], [-11.4, -1.85, 13.9], [-8.04, -4.4, 14.21], [-3.59, 0.25, 14.9], [-6.46, 4.64, 15.22], [-4.51, 3.15, 15.46], [-9.75, -2.41, 15.71], [-5.85, 1.04, 15.65], [-8.05, -0.01, 15.73], [-2.28, 2.15, 15.79], [-12.34, -1.31, 16.39], [-7.91, -4.28, 16.87], [-10.33, -0.89, 17.67], [-4.32, 1.33, 17.53], [-10.49, -3.42, 17.81], [-6.66, 0.33, 17.94], [-8.01, -1.72, 17.7], [-5.24, 3.67, 17.79], [-1.8, 1.04, 17.95], [-7.5, 2.96, 6.85], [-11.2, 0.44, 7.05], [-2.22, -1.07, 7.31], [-7.42, -6.43, 7.23], [-3.56, -3.15, 7.05], [-5.83, -4.27, 7.59], [-6.98, -2.04, 7.49], [-9.17, 1.51, 8.01], [-4.79, -1.52, 8.52], [-7.03, 2.05, 9.13], [-8.24, 4.22, 9.15], [-6.59, 6.62, 9.26], [-10.44, 3.17, 9.33], [-11.82, 1.04, 9.51], [-2.85, -0.47, 9.72], [-6.49, -3.02, 10.02], [-9.03, 1.64, 10.73], [-5.7, -0.92, 11.04], [-3.72, -2.38, 11.32], [-7.36, 5.93, 11.41], [-5.05, -4.49, 11.43], [-7.31, -5.6, 11.55], [-7.77, 3.51, 11.76], [-10.73, 0.12, 12.14], [-6.37, -2.88, 12.77], [-8.57, 0.68, 13.2], [-9.79, 2.86, 13.36], [-8.15, 5.22, 13.49], [-12.02, 1.73, 13.53], [-6.38, -0.38, 13.62], [-4.4, -1.84, 13.86], [-7.26, 2.55, 14.21], [-10.6, 0.22, 14.98], [-7.29, -2.3, 15.23], [-5.31, -3.76, 15.48], [-8.92, 4.51, 15.57], [-12.85, 1.02, 15.63], [-1.04, -0.04, 15.73], [-9.31, 2.15, 15.72], [-5.34, -1.26, 16.38], [-7.23, 2.64, 16.92], [-3.13, -0.8, 17.23], [-11.36, 1.54, 17.48], [-9.62, 3.73, 17.68], [-13.48, 0.41, 17.95], [-7.14, 5.29, 17.72], [-5.91, -3.14, 17.94], [-9.03, 1.13, 17.86], [-2.16, 0.26, 31.64], [-3.45, -0.9, 29.18], [-3.84, 0.84, 28.07], [-2.15, 0.26, 26.97], [-3.45, -0.9, 24.61], [-2.19, 0.26, 22.26], [-3.85, 0.84, 21.15], [-3.37, -0.89, 19.84], [-6.05, -3.23, 31.64], [-7.34, -4.38, 29.18], [-7.73, -2.64, 28.07], [-6.05, -3.22, 26.97], [-7.35, -4.38, 24.61], [-6.05, -3.24, 22.18], [-7.71, -2.64, 21.11], [-7.37, -4.43, 19.75], [-3.07, -2.65, 31.64], [-4.36, -3.8, 29.18], [-4.75, -2.06, 28.07], [-3.06, -2.64, 26.97], [-4.37, -3.8, 24.61], [-3.07, -2.65, 22.2], [-4.72, -2.07, 21.07], [-10.57, 3.09, 19.98], [-6.3, 4.9, 31.64], [-7.59, 3.75, 29.18], [-1.76, -1.48, 28.07], [-6.3, 4.9, 26.97], [-7.6, 3.74, 24.61], [-6.3, 4.9, 22.24], [-1.78, -1.5, 21.14], [-7.61, 3.74, 19.89], [-6.96, -6.13, 31.64], [-0.46, -0.32, 29.18], [-8.64, -5.54, 28.07], [-6.96, -6.12, 26.97], [-0.47, -0.32, 24.61], [-6.96, -6.09, 22.23], [-8.65, -5.51, 21.18], [-0.52, -0.31, 20.11], [-10.2, 1.42, 31.64], [-11.49, 0.27, 29.18], [-5.66, -4.96, 28.07], [-10.2, 1.42, 26.97], [-11.5, 0.26, 24.61], [-10.21, 1.42, 22.25], [-5.67, -4.99, 21.11], [-11.5, 0.27, 19.93], [-7.22, 2.0, 31.64], [-8.51, 0.85, 29.18], [-8.9, 2.59, 28.07], [-7.21, 2.0, 26.97], [-8.52, 0.84, 24.61], [-7.17, 2.03, 22.23], [-8.88, 2.58, 21.17], [-8.42, 0.81, 20.14], [-4.23, 2.58, 31.64], [-5.52, 1.43, 29.18], [-5.91, 3.17, 28.07], [-4.23, 2.58, 26.97], [-5.53, 1.42, 24.61], [-4.23, 2.61, 22.26], [-5.9, 3.21, 21.1], [-5.5, 1.47, 19.99], [-11.11, -1.49, 31.64], [-4.61, 4.33, 29.18], [-12.79, -0.9, 28.07], [-11.11, -1.48, 26.97], [-4.62, 4.32, 24.61], [-11.11, -1.44, 22.25], [-12.8, -0.86, 21.15], [-4.55, 4.41, 20.04], [-8.13, -0.91, 31.64], [-9.42, -2.06, 29.18], [-9.81, -0.32, 28.07], [-8.12, -0.9, 26.97], [-9.43, -2.06, 24.61], [-8.08, -0.9, 22.26], [-9.8, -0.3, 21.17], [-9.41, -2.01, 20.02], [-5.14, -0.32, 31.64], [-6.43, -1.48, 29.18], [-6.82, 0.26, 28.07], [-5.14, -0.32, 26.97], [-6.44, -1.48, 24.61], [-5.1, -0.35, 22.2], [-6.74, 0.24, 21.19], [-6.42, -1.49, 19.94], [-9.04, -3.81, 31.64], [-2.53, 2.01, 29.18], [-10.72, -3.22, 28.07], [-9.04, -3.8, 26.97], [-2.54, 2.0, 24.61], [-8.99, -3.78, 22.23], [-10.7, -3.18, 21.21], [-2.57, 2.03, 20.11]], "largest_force_eV_per_A": 0.064}, "run_times": ["structure search with the learned potential PET-MAD and D3 (192 atoms): 481 s on 16 vCPUs (AMD EPYC).", "r²SCAN+rVV10 relaxation of a slab in our DFT code, 7 runs (96 to 192 atoms): 91 to 855 s each on 16 vCPUs (AMD EPYC, Intel Xeon).", "r²SCAN+rVV10 single point of a slab in our DFT code, 3 runs (192 atoms): 312 to 739 s each on 60 vCPUs (AMD EPYC, Intel Xeon).", "r²SCAN+rVV10 single point of a slab in our DFT code, 4 runs (96 atoms): 135 to 221 s each on 16 vCPUs (AMD EPYC, Intel Xeon)."]}